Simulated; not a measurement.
{"material": "amorphous SiO₂/largely crystalline HfO₂ with an oxide layer of 50% Al and 50% Bi", "family": "dipole layers between amorphous silica and largely crystalline hafnia", "design": {"dopant": "Bi", "codopant": "Al", "share": 50}, "added_cations_1e14_per_cm2": {"Al": 3.63, "Bi": 3.63}, "method": "Learned potentials made this structure. NEP89 quenched the two films, and PET-MAD relaxed them, and then, with every mass set to 25 u, melted the middle of the stack at 5000 K, held it at 3200 K for 4.5 ps, cooled it to 1400 K in 9 ps and then to 100 K, and relaxed it. r²SCAN at 500 eV (PAW, Γ point, dipole correction) then relaxed it for up to 12 steps, towards 0.12 eV/Å. Atoms tagged 0 stayed where the potentials put them, and those tagged 2 moved as one body. The undoped stacks' and crystalline oxides' values were calculated beforehand in the DFT code, with the same PAW files. A threshold shift is the vacuum step of a blank, which is the same stack with a layer of HfO₂, less this stack's.", "check_against_measurements": "This method missed its check: for six elements, differences between mean shifts were 0.32 V off, where 0.25 was allowed and predicting no change gives 0.44. That supports a large change's direction, and not its size. The other quantities are unchecked. Measured with Al alone, in other stacks: +40 mV for each 10¹⁴/cm² (Suarez-Segovia et al., IEEE Electron Device Letters), and +0.12 V for 0.56 nm of its oxide (Zheng et al., IEEE Transactions on Electron Devices, 2022). No measured shift was compared for Bi.", "limits": "There is no silicon channel, gate metal or fixed charge, and the layer was put at the interface by hand. The potentials have no explicit long-range electrostatics. PET-MAD's energies favour large dipoles more than r²SCAN's do, so it probably exaggerates differences between layers. The slab's free faces can set its gap. The melt's height is fixed by an assumed volume for each oxide, which the added thickness mostly repeats.", "note": "This is one small glass. Its step scatters from glass to glass by 0.6 to 1.2 V, depending on the layer, so only the mean of many is a prediction. A state's shares are as the DFT code divides it among the atoms, and another division would give other shares.", "zero_of_the_shifts": "The blank only adds HfO₂ to HfO₂, which should shift nothing, yet its vacuum step lies 0.26 ± 0.05 V from that of the stack with no layer, for an unknown cause. So the zero of these shifts is unsure by about that much, and those from the blank were mostly more negative than the measured ones.", "threshold_shift_of_all_cells_V": {"mean": -0.333, "standard_error": 0.073, "cells": 126, "mean_from_the_stack_with_no_layer": -0.07}, "r2SCAN": {"vacuum_step_hafnia_less_silica_eV": -1.435, "slab_gap_eV": 4.166, "highest_filled_state_shares": {"O": 0.84, "Si": 0.0, "Hf": 0.03, "Bi": 0.12, "Al": 0.01}, "lowest_empty_state_shares": {"O": 0.44, "Si": 0.01, "Hf": 0.35, "Bi": 0.2, "Al": 0.0}, "threshold_shift_V": -0.209, "largest_force_left_eV_per_angstrom": 0.088, "dopants": {"Al": {"effective_coordination_number": 3.83, "oxygen_bond_angstrom": 1.766, "share_of_its_oxygens_on_Si": 0.31, "share_of_its_oxygens_on_Hf": 0.38}, "Bi": {"effective_coordination_number": 3.57, "oxygen_bond_angstrom": 2.172, "share_of_its_oxygens_on_Si": 0.33, "share_of_its_oxygens_on_Hf": 0.53}}, "Si_O_Si_bridges": 42, "oxygens_on_one_Si": 12, "O_O_bonds": 0}, "structure_from_the_learned_potentials": {"cell_angstrom": [10.5, 10.5, 29.0], "elements": "O O O O O O Si Si Si O O O Si O Si Si Si Si O O O O O Si O O O Si O O Si O O O Si O O O Si O O Si O O O O O Si Si O Si O O O O O Si O O Si O Si O Si Si Si O O Si O O O O Hf Hf O Hf Hf O O Hf O O O Hf O O O O O O O Hf O Hf O O O O O Hf Hf O O O Hf Hf Hf O Hf O Hf O O O Hf O Hf O O O O O Hf O O O O O Hf O O Hf O Hf O O O Hf O O Hf Hf O O O Bi O Al O O Bi O Al Al O O O Al O O Bi Bi O", "tags": "11001100000011010001100001110101101101101100000100001011100001010101011112222112122221212122212121222122211211112112121221211112221211111111221211111111111111111111", "positions_angstrom": [[8.362, 4.498, 11.855], [2.803, 5.324, 10.572], [2.245, 6.961, 5.933], [9.739, 0.756, 5.146], [1.58, 1.11, 11.017], [5.974, 10.412, 10.6], [4.377, 3.445, 6.714], [8.325, 4.834, 6.495], [2.793, 5.748, 6.861], [3.972, 4.904, 6.082], [1.731, 2.239, 8.784], [9.006, 8.667, 5.474], [7.183, 7.38, 16.423], [4.951, 8.206, 12.924], [6.05, 4.673, 8.722], [6.297, 0.712, 11.991], [5.438, 9.182, 6.55], [8.047, 7.608, 6.271], [8.058, 1.578, 6.917], [3.525, 2.752, 10.721], [2.324, 7.431, 12.815], [2.16, 9.079, 7.684], [0.265, 2.458, 6.723], [9.608, 6.411, 8.506], [4.755, 3.789, 8.274], [7.093, 3.823, 9.661], [10.476, 7.71, 14.354], [1.405, 10.004, 11.227], [3.973, 8.956, 5.875], [10.409, 6.298, 12.166], [6.451, 1.424, 6.795], [6.706, 10.236, 13.205], [3.484, 3.682, 13.114], [10.213, 9.863, 7.353], [8.878, 6.055, 11.605], [7.862, 7.136, 12.222], [1.187, 9.284, 5.276], [5.407, 5.878, 9.566], [4.45, 2.921, 12.058], [9.506, 5.06, 7.607], [9.184, 6.136, 10.016], [0.93, 6.81, 13.381], [5.422, 9.258, 8.194], [1.712, 4.614, 7.333], [3.032, 2.526, 6.6], [6.487, 8.022, 6.144], [5.645, 2.652, 6.083], [3.808, 6.281, 9.73], [9.346, 2.083, 6.057], [3.34, 6.514, 8.174], [2.411, 8.58, 6.148], [6.914, 4.845, 7.341], [4.935, 1.455, 12.502], [8.411, 7.38, 7.88], [0.819, 9.455, 9.808], [0.34, 9.48, 12.261], [2.676, 1.621, 9.929], [0.404, 7.352, 8.277], [8.251, 6.157, 5.558], [1.647, 2.975, 7.355], [6.047, 0.08, 5.991], [3.565, 8.199, 12.072], [5.942, 1.275, 8.328], [7.204, 3.513, 11.25], [10.173, 9.781, 5.732], [5.245, 0.067, 9.155], [8.738, 3.546, 5.573], [3.686, 0.5, 9.362], [0.667, 8.96, 8.297], [5.716, 3.859, 11.789], [3.878, 7.643, 10.582], [0.355, 6.646, 18.074], [9.354, 9.572, 16.076], [1.986, 4.388, 22.321], [8.983, 4.382, 22.327], [0.234, 0.247, 22.03], [0.24, 6.972, 23.423], [7.279, 8.258, 19.731], [5.494, 9.301, 20.16], [7.237, 5.497, 22.043], [0.039, 7.953, 16.456], [7.237, 0.248, 22.036], [5.489, 5.828, 23.854], [0.219, 2.968, 21.839], [3.736, 1.719, 23.422], [9.078, 4.192, 20.165], [1.984, 0.579, 23.84], [6.47, 2.221, 17.777], [5.483, 3.016, 23.807], [1.955, 9.382, 20.23], [1.994, 8.272, 23.786], [3.753, 8.221, 21.834], [0.231, 1.72, 23.422], [3.608, 1.328, 18.119], [3.744, 6.974, 23.422], [5.983, 5.7, 13.712], [8.99, 8.269, 23.8], [8.688, 6.693, 16.628], [1.99, 5.832, 23.846], [1.978, 3.018, 23.789], [5.49, 9.633, 22.318], [2.011, 5.369, 18.618], [8.986, 0.574, 23.847], [3.739, 0.248, 22.028], [5.494, 8.27, 23.797], [7.192, 2.817, 19.627], [0.202, 8.083, 19.736], [5.489, 4.383, 22.33], [5.52, 1.607, 19.986], [3.799, 2.685, 19.734], [1.925, 1.614, 20.035], [5.379, 5.349, 18.389], [5.481, 0.573, 23.845], [3.653, 6.693, 17.914], [6.028, 6.247, 16.625], [7.234, 1.72, 23.429], [7.285, 4.571, 18.327], [8.985, 9.633, 22.32], [8.855, 6.883, 19.637], [8.992, 5.826, 23.851], [3.744, 2.969, 21.841], [1.445, 5.348, 13.881], [3.741, 5.496, 22.038], [1.986, 0.186, 18.619], [8.987, 9.314, 20.186], [5.424, 4.146, 20.138], [0.511, 9.22, 18.09], [8.977, 3.017, 23.805], [7.232, 2.966, 21.844], [1.988, 9.638, 22.314], [5.59, 6.851, 19.667], [0.236, 5.494, 22.037], [3.801, 7.99, 19.749], [0.064, 0.843, 14.512], [0.129, 2.686, 19.66], [2.032, 6.865, 19.967], [3.448, 9.21, 18.153], [7.07, 8.418, 17.699], [9.862, 1.015, 16.306], [3.687, 4.166, 18.207], [0.234, 8.219, 21.837], [7.242, 6.974, 23.429], [9.128, 5.354, 18.409], [7.243, 8.218, 21.839], [4.613, 8.937, 15.714], [0.628, 1.472, 17.805], [5.499, 0.281, 18.006], [2.913, 9.642, 11.735], [6.444, 7.264, 13.261], [1.935, 7.823, 16.062], [7.0, 8.107, 14.903], [1.682, 4.267, 12.04], [8.892, 1.761, 19.433], [6.78, 2.224, 16.025], [5.892, 9.655, 14.768], [8.514, 2.318, 15.976], [7.402, 1.916, 11.636], [0.303, 4.16, 18.202], [3.491, 8.127, 16.707], [2.014, 4.151, 20.192], [6.27, 0.537, 15.781], [9.406, 9.747, 13.702], [4.581, 4.923, 14.896], [5.735, 3.322, 15.236]]}, "structure_after_r2SCAN": {"cell_angstrom": [10.5, 10.5, 29.0], "elements": "O O O O O O Si Si Si O O O Si O Si Si Si Si O O O O O Si O O O Si O O Si O O O Si O O O Si O O Si O O O O O Si Si O Si O O O O O Si O O Si O Si O Si Si Si O O Si O O O O Hf Hf O Hf Hf O O Hf O O O Hf O O O O O O O Hf O Hf O O O O O Hf Hf O O O Hf Hf Hf O Hf O Hf O O O Hf O Hf O O O O O Hf O O O O O Hf O O Hf O Hf O O O Hf O O Hf Hf O O O Bi O Al O O Bi O Al Al O O O Al O O Bi Bi O", "tags": "11001100000011010001100001110101101101101100000100001011100001010101011112222112122221212122212121222122211211112112121221211112221211111111221211111111111111111111", "positions_angstrom": [[8.346, 4.496, 11.858], [2.795, 5.336, 10.562], [2.245, 6.961, 5.933], [9.739, 0.756, 5.146], [1.568, 1.134, 11.009], [5.969, 10.414, 10.586], [4.377, 3.445, 6.714], [8.325, 4.834, 6.495], [2.793, 5.748, 6.861], [3.972, 4.904, 6.082], [1.731, 2.239, 8.784], [9.006, 8.667, 5.474], [7.066, 7.392, 16.329], [4.919, 8.263, 12.868], [6.05, 4.673, 8.722], [6.265, 0.731, 11.966], [5.438, 9.182, 6.55], [8.047, 7.608, 6.271], [8.058, 1.578, 6.917], [3.52, 2.77, 10.693], [2.287, 7.444, 12.775], [2.16, 9.079, 7.684], [0.265, 2.458, 6.723], [9.608, 6.411, 8.506], [4.755, 3.789, 8.274], [7.092, 3.822, 9.659], [10.39, 7.705, 14.287], [1.384, 10.031, 11.214], [3.973, 8.956, 5.875], [10.394, 6.28, 12.134], [6.451, 1.424, 6.795], [6.665, 10.258, 13.184], [3.435, 3.693, 13.076], [10.213, 9.863, 7.353], [8.855, 6.049, 11.593], [7.831, 7.128, 12.2], [1.187, 9.284, 5.276], [5.403, 5.878, 9.57], [4.423, 2.933, 12.038], [9.506, 5.06, 7.607], [9.161, 6.129, 10.006], [0.896, 6.821, 13.354], [5.422, 9.258, 8.194], [1.712, 4.614, 7.333], [3.032, 2.526, 6.6], [6.487, 8.022, 6.144], [5.645, 2.652, 6.083], [3.803, 6.288, 9.723], [9.346, 2.083, 6.057], [3.34, 6.514, 8.174], [2.411, 8.58, 6.148], [6.914, 4.845, 7.341], [4.898, 1.462, 12.471], [8.411, 7.38, 7.88], [0.795, 9.478, 9.801], [0.343, 9.509, 12.268], [2.676, 1.625, 9.922], [0.404, 7.352, 8.277], [8.251, 6.157, 5.558], [1.647, 2.975, 7.355], [6.047, 0.08, 5.991], [3.528, 8.222, 12.034], [5.942, 1.275, 8.328], [7.188, 3.516, 11.248], [10.173, 9.781, 5.732], [5.237, 0.068, 9.146], [8.738, 3.546, 5.573], [3.679, 0.499, 9.355], [0.667, 8.96, 8.297], [5.695, 3.859, 11.77], [3.846, 7.663, 10.551], [0.206, 6.717, 18.008], [9.226, 9.598, 15.954], [1.837, 4.46, 22.216], [8.834, 4.454, 22.222], [0.085, 0.319, 21.925], [0.09, 7.044, 23.318], [7.143, 8.314, 19.636], [5.348, 9.37, 20.059], [7.088, 5.569, 21.938], [-0.091, 7.988, 16.369], [7.088, 0.32, 21.932], [5.339, 5.9, 23.749], [0.069, 3.04, 21.734], [3.586, 1.791, 23.318], [8.942, 4.259, 20.063], [1.835, 0.651, 23.735], [6.292, 2.33, 17.671], [5.334, 3.088, 23.702], [1.807, 9.461, 20.122], [1.845, 8.344, 23.681], [3.604, 8.293, 21.729], [0.081, 1.792, 23.317], [3.47, 1.405, 18.025], [3.595, 7.046, 23.317], [5.835, 5.736, 13.593], [8.84, 8.341, 23.695], [8.567, 6.706, 16.523], [1.841, 5.904, 23.741], [1.828, 3.09, 23.684], [5.34, 9.705, 22.213], [1.872, 5.448, 18.519], [8.836, 0.646, 23.742], [3.589, 0.32, 21.923], [5.345, 8.342, 23.692], [7.049, 2.904, 19.532], [0.056, 8.164, 19.634], [5.34, 4.455, 22.225], [5.373, 1.692, 19.895], [3.646, 2.766, 19.633], [1.778, 1.684, 19.94], [5.239, 5.423, 18.301], [5.331, 0.645, 23.74], [3.54, 6.766, 17.827], [5.901, 6.266, 16.516], [7.084, 1.792, 23.324], [7.148, 4.649, 18.246], [8.836, 9.705, 22.215], [8.706, 6.949, 19.54], [8.843, 5.898, 23.746], [3.594, 3.041, 21.736], [1.419, 5.367, 13.869], [3.592, 5.568, 21.933], [1.842, 0.265, 18.519], [8.845, 9.386, 20.071], [5.272, 4.226, 20.042], [0.371, 9.294, 17.981], [8.827, 3.089, 23.7], [7.082, 3.038, 21.739], [1.838, 9.709, 22.209], [5.456, 6.917, 19.576], [0.086, 5.566, 21.932], [3.669, 8.072, 19.644], [-0.076, 0.901, 14.416], [-0.018, 2.754, 19.551], [1.904, 6.937, 19.864], [3.301, 9.281, 18.039], [6.951, 8.418, 17.605], [9.726, 1.046, 16.208], [3.546, 4.239, 18.107], [0.084, 8.291, 21.732], [7.092, 7.045, 23.324], [8.992, 5.418, 18.311], [7.094, 8.29, 21.734], [4.49, 8.941, 15.594], [0.482, 1.54, 17.706], [5.365, 0.383, 17.925], [2.89, 9.668, 11.715], [6.38, 7.287, 13.199], [1.807, 7.842, 16.001], [6.905, 8.127, 14.828], [1.641, 4.291, 11.998], [8.735, 1.837, 19.324], [6.642, 2.267, 15.921], [5.792, 9.67, 14.702], [8.373, 2.339, 15.909], [7.383, 1.921, 11.633], [0.168, 4.23, 18.099], [3.367, 8.178, 16.614], [1.868, 4.224, 20.085], [6.122, 0.58, 15.705], [9.309, 9.76, 13.602], [4.473, 4.948, 14.812], [5.634, 3.334, 15.053]]}, "run_times": ["melt and quench of 2 cells with the learned potential PET-MAD, 64 runs (164 atoms): 3,528 to 5,524 s each on 4 vCPUs (AMD EPYC).", "r²SCAN relaxation, 128 runs (164 atoms): 132 to 892 s each on 16 vCPUs (AMD EPYC, Intel Xeon).", "HSE06 single point, 4 runs (164 atoms): 434 to 742 s each on 16 vCPUs (AMD EPYC, Intel Xeon)."]}